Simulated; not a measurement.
{"formula": "Fe6RhIr", "space_group": "P4/mmm", "property": "magnetic ground state among collinear orders", "method": {"name": "r²SCAN", "program": "dft", "known_error": "On metals of V to Ni other than oxides and halides in our tests, it told rightly whether a magnet has a net moment or is an antiferromagnet in 82 of 96, made strong magnets' net moments 14% too large on average, and gave moments to 13 of 22 that have no magnetic order. Its competing phases and elements may have used any of our builds. Put on one zero, their energies agreed within 0.13 meV per atom in nine of ten, but about one magnetic run in fifty ended in another state."}, "notes": ["The moments are spins alone, and a site's is that within a sphere whose radius is about 0.4 of its atom's shortest bond.", "A label such as Fe1 counts that element's sites, in the structure's order.", "The values with spin–orbit coupling rest on a further run, with no atom moved and the spins started along c. All the others leave it out.", "Moments that are too large can reverse the polarisation's sign, as they do in iron.", "r²SCAN puts the magnetic metals Cr, Fe and Co too low in energy beside many of their compounds, so one that has been made can seem unstable, most of all where that element is among its competing phases.", "In our tests r²SCAN made most magnetic metals' net moments too large, a few by over half. A weak moment can be several times too large, and even a large one may not be real.", "The magnetic orders were compared without spin–orbit coupling, which is strong on Rh and Ir, and can change which is lowest."], "caution": "Some of these results are doubtful; see the notes after them.", "values": {"magnetic_order": "ferromagnetic", "kind_of_order_is_decided_in_this_method": true, "net_moment_μB_per_formula_unit": 19.21, "magnetisation_T": 2.21, "site_moments_μB": {"Fe1": 2.89, "Fe2": 3.11, "Rh": 0.99, "Ir": 0.82}, "spin_polarisation_at_fermi_level_percent": -25, "with_spin_orbit": {"sizes_of_spin_moments_μB": {"Fe": {"from": 2.88, "to": 3.1}, "Rh": 0.98, "Ir": 0.78}, "net_spin_moment_μB_per_formula_unit": 19.1}, "without_it_on_the_same_k_points": {"sizes_of_spin_moments_μB": {"Fe": {"from": 2.88, "to": 3.11}, "Rh": 0.98, "Ir": 0.81}, "net_spin_moment_μB_per_formula_unit": 19.14}, "list_of_orders": [{"order": "parallel spins", "energy_meV_per_magnetic_atom": 0}, {"order": "spins opposed in 1/4 of the Fe1–Fe2 pairs at 2.55 Å, none of the Fe1–Fe1 pairs at 2.93 Å and 1/4 of the Fe2–Fe2 pairs at 2.93 Å", "energy_meV_per_magnetic_atom": 197}, {"order": "spins opposed in half of the Fe1–Fe2 pairs at 2.55 Å, all of the Fe1–Fe1 pairs at 2.93 Å and half of the Fe2–Fe2 pairs at 2.93 Å", "energy_meV_per_magnetic_atom": 274}, {"order": "spins opposed in all of the Fe1–Fe2 pairs at 2.55 Å, none of the Fe1–Fe1 pairs at 2.93 Å and none of the Fe2–Fe2 pairs at 2.93 Å", "energy_meV_per_magnetic_atom": 538}]}, "structure": {"cell": {"a": 5.885, "c": 2.932}, "sites": [["Fe", "2e", 0, 0.5, 0.5], ["Fe", "4j", 0.2491, 0.2491, 0], ["Rh", "1b", 0, 0, 0.5], ["Ir", "1d", 0.5, 0.5, 0.5]], "relaxed_in": "r²SCAN", "starting_structure": "a calculated one from the Alexandria database"}, "ground_state": {"method": "r²SCAN", "program": "dft", "energy_above_hull_meV_per_atom": 8}, "notes_on_the_results": {"notes": ["By their coarse meshes of k-points, the list's energies can be several meV off.", "The polarisation is averaged over about 0.1 eV, and is negative since it favours the minority spin.", "This is the lowest state found from 18 collinear starts. The list's distances and energies, per Fe, are from rougher runs with fewer k-points, on the structure relaxed from parallel spins. With the two compared states relaxed and with the full k-points, the best other state lies 187 meV per Fe higher. The list leaves out further states, from +287 up."]}}